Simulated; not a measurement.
{"material": "amorphous B₀.₈Ti₀.₂O₁.₆ on GaN", "family": "amorphous insulators on GaN and silicon carbide", "design": {"channel": "GaN", "host": "B", "guest": "Ti", "share": 0.2, "nitrogen": 0}, "what": "one periodic stack of amorphous B₀.₈Ti₀.₂O₁.₆ and GaN(0001), with two interfaces", "formula": "Ga120Ti10B40H18N120O89", "method": "Quenched from the melt with the learned potential PET-MAD, and partly relaxed in r²SCAN with the channel's inner planes held. The barriers use this stack's line-up, HSE06 edges for the channel, and dielectric-dependent PBE0 edges for the vibrating glass. The channel is two mirrored halves, whose backs are capped with hydrogen and face each other across a gap.", "check_against_measurements": {"summary": "Barriers for holes were compared with 18 photoemission values from three groups, mostly of simple oxides on GaN. A change of insulator within one group's values was 0.63 eV off, against 1.03 eV for predicting no change, but among the metal oxides alone it was hardly better than predicting no change. Barriers for electrons failed the same check (1.6 eV off, no better than no change), and oxynitrides, the interface's own dipole and the other properties are unchecked.", "properties": {"barrier for holes": {"bar": "missed, with an error in a change of 0.63 eV, where 0.5 was allowed and predicting no change gives 1.03", "least_change_taken_as_resolved": "0.65 eV"}}, "failed": {"barrier for electrons": "an error in a change of 1.63 eV, against a bar of 0.50 and 1.60 for predicting no change"}}, "known_limit": "Against 12 measured cases on GaN and SiC, ten of this method's conduction edges were within about 0.8 eV, as often high as low. MgO's was about 3 eV too low, and that of an oxide of Al and Ti 1.5 eV too high. So a change in the barrier for electrons between insulators was no better than predicting none.", "caveats": ["By our own rule, a cell is partly crystallised if its cations' strongest Bragg peak is over half a perfect crystal's. Glassy ones have 0.15 to 0.4 of it, and some lie between.", "The hybrid's gaps of these glasses can miss those of real films by about 2 eV either way. Silica's is 9.9 eV against a measured 8.9 (Afanas'ev and Stesmans, 2000), and MgO's barriers on GaN are 2.3 eV for holes and 0.1 for electrons, against a measured 1.2 and 2.8 (Supardan and colleagues, 2019)."], "quench_ps": 13.8, "partly_crystallised": false, "strongest_bragg_peak_of_the_cations": 0.15, "barriers_ev": {"electrons": 3.238, "holes": 0.998}, "r2scan_gap_at_one_k_point_ev": 0.65, "largest_force_left_ev_angstrom": 0.506, "structure_from_learned_potential": {"lattice_angstrom": [[9.567, 5.524, 0.0], [-9.567, 5.524, 0.0], [0.0, 0.0, 46.902]], "sites_fractional": [["Ga", 0.0006, 0.4973, 0.5975], ["Ga", 0.1627, 0.8314, 0.5913], ["Ga", 0.0002, 0.004, 0.5976], ["Ga", 0.1612, 0.3305, 0.5976], ["Ga", 0.3339, 0.6715, 0.5987], ["Ga", 0.3348, 0.1704, 0.5954], ["Ga", 0.4945, 0.4942, 0.5992], ["Ga", 0.6646, 0.831, 0.5996], ["Ga", 0.5032, 0.0064, 0.6004], ["Ga", 0.6758, 0.339, 0.5993], ["Ga", 0.8271, 0.6593, 0.5987], ["Ga", 0.8306, 0.1646, 0.5971], ["N", 0.1657, 0.6666, 0.5839], ["N", 0.3321, 0.9993, 0.5852], ["N", 0.1683, 0.1689, 0.5833], ["N", 0.3295, 0.5004, 0.5857], ["N", 0.5014, 0.8395, 0.5856], ["N", 0.5062, 0.3347, 0.5845], ["N", 0.6609, 0.6618, 0.5853], ["N", 0.8305, 0.9968, 0.5846], ["N", 0.665, 0.1688, 0.5844], ["N", 0.8385, 0.5009, 0.5834], ["N", 0.9951, 0.8325, 0.5856], ["N", 0.9973, 0.3305, 0.5835], ["Ga", 0.1665, 0.6647, 0.542], ["Ga", 0.3354, 0.0012, 0.5422], ["Ga", 0.1665, 0.1673, 0.5422], ["Ga", 0.333, 0.4999, 0.5434], ["Ga", 0.501, 0.8349, 0.5436], ["Ga", 0.5026, 0.3349, 0.5429], ["Ga", 0.6655, 0.666, 0.5435], ["Ga", 0.8321, 0.9993, 0.543], ["Ga", 0.6664, 0.1675, 0.543], ["Ga", 0.8338, 0.4996, 0.5426], ["Ga", 0.9972, 0.8329, 0.5424], ["Ga", 0.9994, 0.3327, 0.5424], ["N", 0.0, 0.5, 0.5292], ["N", 0.1667, 0.8333, 0.5292], ["N", 0.0, 0.0, 0.5292], ["N", 0.1667, 0.3333, 0.5292], ["N", 0.3333, 0.6667, 0.5292], ["N", 0.3333, 0.1667, 0.5292], ["N", 0.5, 0.5, 0.5292], ["N", 0.6667, 0.8333, 0.5292], ["N", 0.5, 0.0, 0.5292], ["N", 0.6667, 0.3333, 0.5292], ["N", 0.8333, 0.6667, 0.5292], ["N", 0.8333, 0.1667, 0.5292], ["Ga", 0.0, 0.5, 0.4875], ["Ga", 0.1667, 0.8333, 0.4875], ["Ga", 0.0, 0.0, 0.4875], ["Ga", 0.1667, 0.3333, 0.4875], ["Ga", 0.3333, 0.6667, 0.4875], ["Ga", 0.3333, 0.1667, 0.4875], ["Ga", 0.5, 0.5, 0.4875], ["Ga", 0.6667, 0.8333, 0.4875], ["Ga", 0.5, 0.0, 0.4875], ["Ga", 0.6667, 0.3333, 0.4875], ["Ga", 0.8333, 0.6667, 0.4875], ["Ga", 0.8333, 0.1667, 0.4875], ["N", 0.1667, 0.6667, 0.4738], ["N", 0.3333, 1.0, 0.4738], ["N", 0.1667, 0.1667, 0.4738], ["N", 0.3333, 0.5, 0.4738], ["N", 0.5, 0.8333, 0.4738], ["N", 0.5, 0.3333, 0.4738], ["N", 0.6667, 0.6667, 0.4738], ["N", 0.8333, 1.0, 0.4738], ["N", 0.6667, 0.1667, 0.4738], ["N", 0.8333, 0.5, 0.4738], ["N", 0.0, 0.8333, 0.4738], ["N", 1.0, 0.3333, 0.4738], ["Ga", 0.1667, 0.6667, 0.4321], ["Ga", 0.3333, 1.0, 0.4321], ["Ga", 0.1667, 0.1667, 0.4321], ["Ga", 0.3333, 0.5, 0.4321], ["Ga", 0.5, 0.8333, 0.4321], ["Ga", 0.5, 0.3333, 0.4321], ["Ga", 0.6667, 0.6667, 0.4321], ["Ga", 0.8333, 1.0, 0.4321], ["Ga", 0.6667, 0.1667, 0.4321], ["Ga", 0.8333, 0.5, 0.4321], ["Ga", 0.0, 0.8333, 0.4321], ["Ga", 1.0, 0.3333, 0.4321], ["N", 0.0, 0.5, 0.4184], ["N", 0.1667, 0.8333, 0.4184], ["N", 0.0, 0.0, 0.4184], ["N", 0.1667, 0.3333, 0.4184], ["N", 0.3333, 0.6667, 0.4184], ["N", 0.3333, 0.1667, 0.4184], ["N", 0.5, 0.5, 0.4184], ["N", 0.6667, 0.8333, 0.4184], ["N", 0.5, 0.0, 0.4184], ["N", 0.6667, 0.3333, 0.4184], ["N", 0.8333, 0.6667, 0.4184], ["N", 0.8333, 0.1667, 0.4184], ["Ga", 0.0, 0.5, 0.3767], ["Ga", 0.1667, 0.8333, 0.3767], ["Ga", 0.0, 0.0, 0.3767], ["Ga", 0.1667, 0.3333, 0.3767], ["Ga", 0.3333, 0.6667, 0.3767], ["Ga", 0.3333, 0.1667, 0.3767], ["Ga", 0.5, 0.5, 0.3767], ["Ga", 0.6667, 0.8333, 0.3767], ["Ga", 0.5, 0.0, 0.3767], ["Ga", 0.6667, 0.3333, 0.3767], ["Ga", 0.8333, 0.6667, 0.3767], ["Ga", 0.8333, 0.1667, 0.3767], ["N", 0.1667, 0.6667, 0.3631], ["N", 0.3333, 1.0, 0.3631], ["N", 0.1667, 0.1667, 0.3631], ["N", 0.3333, 0.5, 0.3631], ["N", 0.5, 0.8333, 0.3631], ["N", 0.5, 0.3333, 0.3631], ["N", 0.6667, 0.6667, 0.3631], ["N", 0.8333, 1.0, 0.3631], ["N", 0.6667, 0.1667, 0.3631], ["N", 0.8333, 0.5, 0.3631], ["N", 0.0, 0.8333, 0.3631], ["N", 1.0, 0.3333, 0.3631], ["H", 0.3333, 1.0, 0.3413], ["H", 0.1667, 0.1667, 0.3413], ["H", 0.3333, 0.5, 0.3413], ["H", 0.5, 0.8333, 0.3413], ["H", 0.6667, 0.6667, 0.3413], ["H", 0.6667, 0.1667, 0.3413], ["H", 0.8333, 0.5, 0.3413], ["H", 0.0, 0.8333, 0.3413], ["H", 1.0, 0.3333, 0.3413], ["Ga", 0.9968, 0.4979, 0.0006], ["Ga", 0.1656, 0.83, 0.0013], ["Ga", 0.987, 0.9863, 0.0028], ["Ga", 0.1592, 0.32, 0.9996], ["Ga", 0.3338, 0.6638, 0.0047], ["Ga", 0.3213, 0.16, 0.9995], ["Ga", 0.4936, 0.5098, 0.9978], ["Ga", 0.6852, 0.8476, 0.9987], ["Ga", 0.4949, 0.9899, 0.9994], ["Ga", 0.6665, 0.3332, 0.0004], ["Ga", 0.8269, 0.6601, 0.0033], ["Ga", 0.8199, 0.1547, 0.0014], ["N", 0.1643, 0.6634, 0.0144], ["N", 0.3315, 0.998, 0.0133], ["N", 0.1559, 0.1555, 0.0151], ["N", 0.323, 0.4906, 0.0142], ["N", 0.5061, 0.8309, 0.0139], ["N", 0.4959, 0.3361, 0.0093], ["N", 0.6612, 0.6675, 0.0136], ["N", 0.8362, 0.0049, 0.0175], ["N", 0.6562, 0.1633, 0.0132], ["N", 0.8293, 0.4943, 0.015], ["N", 0.0005, 0.8262, 0.0145], ["N", 0.9921, 0.3264, 0.0115], ["Ga", 0.1658, 0.6663, 0.056], ["Ga", 0.3335, 0.0002, 0.0551], ["Ga", 0.1652, 0.1653, 0.0559], ["Ga", 0.3322, 0.4978, 0.0557], ["Ga", 0.5027, 0.8343, 0.0554], ["Ga", 0.4994, 0.3342, 0.0541], ["Ga", 0.6649, 0.6673, 0.0552], ["Ga", 0.8333, 0.0001, 0.0573], ["Ga", 0.6651, 0.1661, 0.0553], ["Ga", 0.8329, 0.499, 0.0561], ["Ga", 0.0008, 0.833, 0.0562], ["Ga", 0.9993, 0.3319, 0.0546], ["N", 0.0, 0.5, 0.069], ["N", 0.1667, 0.8333, 0.069], ["N", 0.0, 0.0, 0.069], ["N", 0.1667, 0.3333, 0.069], ["N", 0.3333, 0.6667, 0.069], ["N", 0.3333, 0.1667, 0.069], ["N", 0.5, 0.5, 0.069], ["N", 0.6667, 0.8333, 0.069], ["N", 0.5, 0.0, 0.069], ["N", 0.6667, 0.3333, 0.069], ["N", 0.8333, 0.6667, 0.069], ["N", 0.8333, 0.1667, 0.069], ["Ga", 0.0, 0.5, 0.1107], ["Ga", 0.1667, 0.8333, 0.1107], ["Ga", 0.0, 0.0, 0.1107], ["Ga", 0.1667, 0.3333, 0.1107], ["Ga", 0.3333, 0.6667, 0.1107], ["Ga", 0.3333, 0.1667, 0.1107], ["Ga", 0.5, 0.5, 0.1107], ["Ga", 0.6667, 0.8333, 0.1107], ["Ga", 0.5, 0.0, 0.1107], ["Ga", 0.6667, 0.3333, 0.1107], ["Ga", 0.8333, 0.6667, 0.1107], ["Ga", 0.8333, 0.1667, 0.1107], ["N", 0.1667, 0.6667, 0.1244], ["N", 0.3333, 1.0, 0.1244], ["N", 0.1667, 0.1667, 0.1244], ["N", 0.3333, 0.5, 0.1244], ["N", 0.5, 0.8333, 0.1244], ["N", 0.5, 0.3333, 0.1244], ["N", 0.6667, 0.6667, 0.1244], ["N", 0.8333, 1.0, 0.1244], ["N", 0.6667, 0.1667, 0.1244], ["N", 0.8333, 0.5, 0.1244], ["N", 0.0, 0.8333, 0.1244], ["N", 1.0, 0.3333, 0.1244], ["Ga", 0.1667, 0.6667, 0.1661], ["Ga", 0.3333, 1.0, 0.1661], ["Ga", 0.1667, 0.1667, 0.1661], ["Ga", 0.3333, 0.5, 0.1661], ["Ga", 0.5, 0.8333, 0.1661], ["Ga", 0.5, 0.3333, 0.1661], ["Ga", 0.6667, 0.6667, 0.1661], ["Ga", 0.8333, 1.0, 0.1661], ["Ga", 0.6667, 0.1667, 0.1661], ["Ga", 0.8333, 0.5, 0.1661], ["Ga", 0.0, 0.8333, 0.1661], ["Ga", 1.0, 0.3333, 0.1661], ["N", 0.0, 0.5, 0.1798], ["N", 0.1667, 0.8333, 0.1798], ["N", 0.0, 0.0, 0.1798], ["N", 0.1667, 0.3333, 0.1798], ["N", 0.3333, 0.6667, 0.1798], ["N", 0.3333, 0.1667, 0.1798], ["N", 0.5, 0.5, 0.1798], ["N", 0.6667, 0.8333, 0.1798], ["N", 0.5, 0.0, 0.1798], ["N", 0.6667, 0.3333, 0.1798], ["N", 0.8333, 0.6667, 0.1798], ["N", 0.8333, 0.1667, 0.1798], ["Ga", 0.0, 0.5, 0.2215], ["Ga", 0.1667, 0.8333, 0.2215], ["Ga", 0.0, 0.0, 0.2215], ["Ga", 0.1667, 0.3333, 0.2215], ["Ga", 0.3333, 0.6667, 0.2215], ["Ga", 0.3333, 0.1667, 0.2215], ["Ga", 0.5, 0.5, 0.2215], ["Ga", 0.6667, 0.8333, 0.2215], ["Ga", 0.5, 0.0, 0.2215], ["Ga", 0.6667, 0.3333, 0.2215], ["Ga", 0.8333, 0.6667, 0.2215], ["Ga", 0.8333, 0.1667, 0.2215], ["N", 0.1667, 0.6667, 0.2351], ["N", 0.3333, 1.0, 0.2351], ["N", 0.1667, 0.1667, 0.2351], ["N", 0.3333, 0.5, 0.2351], ["N", 0.5, 0.8333, 0.2351], ["N", 0.5, 0.3333, 0.2351], ["N", 0.6667, 0.6667, 0.2351], ["N", 0.8333, 1.0, 0.2351], ["N", 0.6667, 0.1667, 0.2351], ["N", 0.8333, 0.5, 0.2351], ["N", 0.0, 0.8333, 0.2351], ["N", 1.0, 0.3333, 0.2351], ["H", 0.3333, 1.0, 0.2569], ["H", 0.1667, 0.1667, 0.2569], ["H", 0.3333, 0.5, 0.2569], ["H", 0.5, 0.8333, 0.2569], ["H", 0.6667, 0.6667, 0.2569], ["H", 0.6667, 0.1667, 0.2569], ["H", 0.8333, 0.5, 0.2569], ["H", 0.0, 0.8333, 0.2569], ["H", 1.0, 0.3333, 0.2569], ["O", 0.767, 0.6697, 0.7903], ["O", 0.45, 0.2639, 0.8542], ["B", 0.1621, 0.2623, 0.7748], ["B", 0.1988, 0.0126, 0.7036], ["O", 0.3752, 0.6205, 0.9192], ["B", 0.3138, 0.1805, 0.8612], ["B", 0.7297, 0.1264, 0.7623], ["O", 0.629, 0.9962, 0.8379], ["O", 0.2408, 0.6667, 0.7352], ["B", 0.6257, 0.5965, 0.6978], ["B", 0.351, 0.639, 0.6588], ["B", 0.1782, 0.9532, 0.8349], ["O", 0.6654, 0.9203, 0.9251], ["B", 0.6126, 0.7388, 0.6614], ["O", 0.5371, 0.88, 0.8822], ["B", 0.9321, 0.1969, 0.7948], ["B", 0.2965, 0.6695, 0.9066], ["O", 0.3957, 0.2837, 0.6783], ["O", 0.736, 0.3425, 0.9591], ["O", 0.5617, 0.9188, 0.7767], ["O", 0.331, 0.9323, 0.7577], ["O", 0.1877, 0.1632, 0.7835], ["O", 0.6657, 0.1309, 0.9318], ["O", 0.262, 0.3937, 0.7651], ["O", 0.3442, 0.1908, 0.635], ["O", 0.9837, 0.5132, 0.9619], ["B", 0.6689, 0.2516, 0.9348], ["Ti", 0.4171, 0.1151, 0.665], ["O", 0.982, 0.912, 0.8852], ["O", 0.4119, 0.503, 0.8042], ["B", 0.975, 0.8367, 0.9081], ["B", 0.4002, 0.62, 0.9479], ["O", 0.0084, 0.5785, 0.7505], ["O", 0.6182, 0.4788, 0.6879], ["O", 0.5762, 0.2365, 0.6843], ["O", 0.0235, 0.0368, 0.6356], ["O", 0.2407, 0.2373, 0.8738], ["B", 0.9153, 0.9911, 0.8843], ["B", 0.004, 0.3538, 0.8326], ["O", 0.8158, 0.6445, 0.9644], ["O", 0.4436, 0.6286, 0.7611], ["O", 0.1134, 0.2894, 0.6369], ["O", 0.0428, 0.9074, 0.8302], ["O", 0.3294, 0.7025, 0.6363], ["O", 0.5725, 0.5954, 0.7246], ["O", 0.7264, 0.4856, 0.8782], ["B", 0.5101, 0.6057, 0.8217], ["O", 0.4446, 0.9345, 0.9619], ["O", 0.2501, 0.9149, 0.8159], ["O", 0.3047, 0.7475, 0.7984], ["O", 0.8516, 0.8739, 0.9726], ["O", 0.7726, 0.4744, 0.7686], ["B", 0.3342, 0.8109, 0.9543], ["O", 0.5691, 0.7434, 0.8175], ["O", 0.5062, 0.3138, 0.7258], ["O", 0.215, 0.6177, 0.8844], ["O", 0.7186, 0.0239, 0.9709], ["B", 0.1274, 0.5533, 0.8618], ["B", 0.7367, 0.4331, 0.9027], ["O", 0.474, 0.5712, 0.9611], ["O", 0.0462, 0.5199, 0.7036], ["O", 0.7914, 0.1467, 0.7898], ["O", 0.0856, 0.4166, 0.8564], ["O", 0.0259, 0.2379, 0.7736], ["O", 0.0362, 0.1599, 0.6779], ["O", 0.0747, 0.973, 0.6907], ["B", 0.2014, 0.1964, 0.949], ["O", 0.2303, 0.0775, 0.729], ["O", 0.0805, 0.8039, 0.9132], ["O", 0.8583, 0.4961, 0.9194], ["O", 0.0352, 0.4869, 0.6358], ["Ti", 0.2423, 0.0401, 0.7661], ["B", 0.1046, 0.5916, 0.7294], ["B", 0.3151, 0.8374, 0.8194], ["Ti", 0.9289, 0.8372, 0.7979], ["O", 0.8681, 0.8007, 0.9263], ["O", 0.7746, 0.9309, 0.8809], ["B", 0.398, 0.3208, 0.6498], ["Ti", 0.5986, 0.4345, 0.8474], ["Ti", 0.7058, 0.9586, 0.7126], ["O", 0.8188, 0.6214, 0.636], ["O", 0.548, 0.8012, 0.7272], ["O", 0.809, 0.1608, 0.6358], ["O", 0.1753, 0.1655, 0.9208], ["B", 0.6603, 0.9136, 0.8952], ["O", 0.8733, 0.3199, 0.683], ["O", 0.7781, 0.0761, 0.7415], ["O", 0.1911, 0.8065, 0.9602], ["O", 0.9289, 0.6228, 0.8096], ["O", 0.2452, 0.5213, 0.6716], ["O", 0.167, 0.2875, 0.9616], ["O", 0.7261, 0.3697, 0.6384], ["B", 0.9867, 0.5591, 0.8238], ["O", 0.8708, 0.5319, 0.6758], ["O", 0.0613, 0.8919, 0.7712], ["B", 0.7877, 0.556, 0.7959], ["Ti", 0.3734, 0.8022, 0.7616], ["O", 0.8109, 0.4288, 0.7221], ["B", 0.9901, 0.0292, 0.6916], ["O", 0.8662, 0.9622, 0.7041], ["B", 0.3733, 0.5051, 0.7766], ["O", 0.2512, 0.0398, 0.8572], ["O", 0.2927, 0.9872, 0.6885], ["B", 0.0571, 0.1561, 0.649], ["O", 0.0805, 0.6261, 0.8462], ["B", 0.8447, 0.7705, 0.9543], ["B", 0.8658, 0.4647, 0.9472], ["O", 0.2585, 0.1267, 0.9628], ["B", 0.1394, 0.18, 0.8938], ["O", 0.4479, 0.4445, 0.6374], ["B", 0.6796, 0.0227, 0.943], ["O", 0.8424, 0.9414, 0.799], ["O", 0.6826, 0.4473, 0.8145], ["O", 0.6516, 0.1837, 0.7558], ["O", 0.4778, 0.686, 0.671], ["O", 0.4317, 0.195, 0.779], ["B", 0.5179, 0.9081, 0.8537], ["O", 0.9785, 0.2281, 0.8231], ["O", 0.999, 0.1309, 0.8878], ["Ti", 0.064, 0.4077, 0.6647], ["O", 0.3817, 0.8456, 0.845], ["Ti", 0.6696, 0.9243, 0.8055], ["Ti", 0.7142, 0.1906, 0.6626], ["B", 0.8681, 0.4976, 0.7467], ["B", 0.8932, 0.4535, 0.6969], ["B", 0.5225, 0.6732, 0.7364], ["O", 0.5112, 0.0661, 0.6386], ["O", 0.6294, 0.3065, 0.9134], ["O", 0.6685, 0.8137, 0.6377], ["B", 0.1667, 0.7942, 0.9307], ["O", 0.9505, 0.4237, 0.8178], ["O", 0.2857, 0.7783, 0.9227], ["O", 0.3348, 0.6829, 0.9643], ["O", 0.6552, 0.0374, 0.6854], ["Ti", 0.5787, 0.296, 0.7588], ["B", 0.8043, 0.5087, 0.6506], ["O", 0.5404, 0.5591, 0.8465], ["O", 0.6912, 0.7156, 0.6812], ["B", 0.5333, 0.3399, 0.6969]]}, "structure_after_r2scan": {"lattice_angstrom": [[9.567, 5.524, 0.0], [-9.567, 5.524, 0.0], [0.0, 0.0, 46.902]], "sites_fractional": [["Ga", 0.0041, 0.4986, 0.5974], ["Ga", 0.1658, 0.8334, 0.5924], ["Ga", 0.0023, 0.0051, 0.5977], ["Ga", 0.1633, 0.3309, 0.5985], ["Ga", 0.3374, 0.6742, 0.599], ["Ga", 0.3383, 0.1724, 0.5951], ["Ga", 0.4966, 0.4955, 0.5993], ["Ga", 0.6683, 0.833, 0.6], ["Ga", 0.507, 0.0106, 0.602], ["Ga", 0.6784, 0.3403, 0.6], ["Ga", 0.8292, 0.6611, 0.5986], ["Ga", 0.8332, 0.1657, 0.5968], ["N", 0.1693, 0.6692, 0.584], ["N", 0.3356, 0.0007, 0.5855], ["N", 0.171, 0.1706, 0.5832], ["N", 0.3308, 0.5018, 0.5858], ["N", 0.5059, 0.8434, 0.5859], ["N", 0.51, 0.3373, 0.5842], ["N", 0.6628, 0.663, 0.5852], ["N", 0.8333, 0.9981, 0.5843], ["N", 0.6676, 0.1708, 0.5845], ["N", 0.8411, 0.5018, 0.5835], ["N", 0.9979, 0.8338, 0.5854], ["N", 0.0006, 0.3315, 0.5835], ["Ga", 0.167, 0.6653, 0.5423], ["Ga", 0.3359, 0.0012, 0.5427], ["Ga", 0.1668, 0.1678, 0.5424], ["Ga", 0.3329, 0.5, 0.5438], ["Ga", 0.5019, 0.836, 0.5442], ["Ga", 0.5033, 0.3356, 0.543], ["Ga", 0.6655, 0.6661, 0.5437], ["Ga", 0.8324, 0.9993, 0.5432], ["Ga", 0.6664, 0.1676, 0.5435], ["Ga", 0.8338, 0.4995, 0.5428], ["Ga", 0.9977, 0.8331, 0.5428], ["Ga", 1.0, 0.3327, 0.5426], ["N", 0.0, 0.5, 0.5292], ["N", 0.1667, 0.8333, 0.5292], ["N", 0.0, 0.0, 0.5292], ["N", 0.1667, 0.3333, 0.5292], ["N", 0.3333, 0.6667, 0.5292], ["N", 0.3333, 0.1667, 0.5292], ["N", 0.5, 0.5, 0.5292], ["N", 0.6667, 0.8333, 0.5292], ["N", 0.5, 0.0, 0.5292], ["N", 0.6667, 0.3333, 0.5292], ["N", 0.8333, 0.6667, 0.5292], ["N", 0.8333, 0.1667, 0.5292], ["Ga", 0.0, 0.5, 0.4875], ["Ga", 0.1667, 0.8333, 0.4875], ["Ga", 0.0, 0.0, 0.4875], ["Ga", 0.1667, 0.3333, 0.4875], ["Ga", 0.3333, 0.6667, 0.4875], ["Ga", 0.3333, 0.1667, 0.4875], ["Ga", 0.5, 0.5, 0.4875], ["Ga", 0.6667, 0.8333, 0.4875], ["Ga", 0.5, 0.0, 0.4875], ["Ga", 0.6667, 0.3333, 0.4875], ["Ga", 0.8333, 0.6667, 0.4875], ["Ga", 0.8333, 0.1667, 0.4875], ["N", 0.1667, 0.6667, 0.4738], ["N", 0.3333, 1.0, 0.4738], ["N", 0.1667, 0.1667, 0.4738], ["N", 0.3333, 0.5, 0.4738], ["N", 0.5, 0.8333, 0.4738], ["N", 0.5, 0.3333, 0.4738], ["N", 0.6667, 0.6667, 0.4738], ["N", 0.8333, 1.0, 0.4738], ["N", 0.6667, 0.1667, 0.4738], ["N", 0.8333, 0.5, 0.4738], ["N", 0.0, 0.8333, 0.4738], ["N", 1.0, 0.3333, 0.4738], ["Ga", 0.1667, 0.6667, 0.4321], ["Ga", 0.3333, 1.0, 0.4321], ["Ga", 0.1667, 0.1667, 0.4321], ["Ga", 0.3333, 0.5, 0.4321], ["Ga", 0.5, 0.8333, 0.4321], ["Ga", 0.5, 0.3333, 0.4321], ["Ga", 0.6667, 0.6667, 0.4321], ["Ga", 0.8333, 1.0, 0.4321], ["Ga", 0.6667, 0.1667, 0.4321], ["Ga", 0.8333, 0.5, 0.4321], ["Ga", 0.0, 0.8333, 0.4321], ["Ga", 1.0, 0.3333, 0.4321], ["N", 0.0, 0.5, 0.4184], ["N", 0.1667, 0.8333, 0.4184], ["N", 0.0, 0.0, 0.4184], ["N", 0.1667, 0.3333, 0.4184], ["N", 0.3333, 0.6667, 0.4184], ["N", 0.3333, 0.1667, 0.4184], ["N", 0.5, 0.5, 0.4184], ["N", 0.6667, 0.8333, 0.4184], ["N", 0.5, 0.0, 0.4184], ["N", 0.6667, 0.3333, 0.4184], ["N", 0.8333, 0.6667, 0.4184], ["N", 0.8333, 0.1667, 0.4184], ["Ga", 0.0, 0.5, 0.3767], ["Ga", 0.1667, 0.8333, 0.3767], ["Ga", 0.0, 0.0, 0.3767], ["Ga", 0.1667, 0.3333, 0.3767], ["Ga", 0.3333, 0.6667, 0.3767], ["Ga", 0.3333, 0.1667, 0.3767], ["Ga", 0.5, 0.5, 0.3767], ["Ga", 0.6667, 0.8333, 0.3767], ["Ga", 0.5, 0.0, 0.3767], ["Ga", 0.6667, 0.3333, 0.3767], ["Ga", 0.8333, 0.6667, 0.3767], ["Ga", 0.8333, 0.1667, 0.3767], ["N", 0.1667, 0.6667, 0.3631], ["N", 0.3333, 1.0, 0.3631], ["N", 0.1667, 0.1667, 0.3631], ["N", 0.3333, 0.5, 0.3631], ["N", 0.5, 0.8333, 0.3631], ["N", 0.5, 0.3333, 0.3631], ["N", 0.6667, 0.6667, 0.3631], ["N", 0.8333, 1.0, 0.3631], ["N", 0.6667, 0.1667, 0.3631], ["N", 0.8333, 0.5, 0.3631], ["N", 0.0, 0.8333, 0.3631], ["N", 1.0, 0.3333, 0.3631], ["H", 0.3333, 1.0, 0.3413], ["H", 0.1667, 0.1667, 0.3413], ["H", 0.3333, 0.5, 0.3413], ["H", 0.5, 0.8333, 0.3413], ["H", 0.6667, 0.6667, 0.3413], ["H", 0.6667, 0.1667, 0.3413], ["H", 0.8333, 0.5, 0.3413], ["H", 0.0, 0.8333, 0.3413], ["H", 1.0, 0.3333, 0.3413], ["Ga", 0.9977, 0.499, 0.9998], ["Ga", 0.1677, 0.8314, 0.001], ["Ga", 0.9887, 0.9863, 0.0017], ["Ga", 0.1624, 0.324, 0.9991], ["Ga", 0.3357, 0.6655, 0.0044], ["Ga", 0.3261, 0.166, 0.9982], ["Ga", 0.4972, 0.5132, 0.9977], ["Ga", 0.6855, 0.8498, 0.9983], ["Ga", 0.4967, 0.9926, 0.9994], ["Ga", 0.6697, 0.3352, 0.9996], ["Ga", 0.8286, 0.6616, 0.0027], ["Ga", 0.822, 0.1545, 0.0013], ["N", 0.1656, 0.6645, 0.0142], ["N", 0.3325, 0.0016, 0.0128], ["N", 0.1579, 0.1568, 0.014], ["N", 0.3261, 0.4933, 0.0143], ["N", 0.5069, 0.833, 0.0141], ["N", 0.5004, 0.3399, 0.0097], ["N", 0.6646, 0.6714, 0.0135], ["N", 0.8388, 0.0045, 0.0172], ["N", 0.6591, 0.1653, 0.013], ["N", 0.8312, 0.496, 0.0148], ["N", 0.0022, 0.827, 0.0144], ["N", 0.9938, 0.3277, 0.0113], ["Ga", 0.1658, 0.6663, 0.0558], ["Ga", 0.3335, 0.0009, 0.0548], ["Ga", 0.1651, 0.1651, 0.0552], ["Ga", 0.3326, 0.4982, 0.0556], ["Ga", 0.5027, 0.8345, 0.0554], ["Ga", 0.5001, 0.3348, 0.0538], ["Ga", 0.6653, 0.6678, 0.055], ["Ga", 0.8337, 0.9999, 0.0571], ["Ga", 0.6652, 0.1665, 0.0552], ["Ga", 0.8329, 0.4992, 0.0559], ["Ga", 0.0009, 0.8331, 0.0559], ["Ga", 0.9995, 0.3322, 0.0544], ["N", 0.0, 0.5, 0.069], ["N", 0.1667, 0.8333, 0.069], ["N", 0.0, 0.0, 0.069], ["N", 0.1667, 0.3333, 0.069], ["N", 0.3333, 0.6667, 0.069], ["N", 0.3333, 0.1667, 0.069], ["N", 0.5, 0.5, 0.069], ["N", 0.6667, 0.8333, 0.069], ["N", 0.5, 0.0, 0.069], ["N", 0.6667, 0.3333, 0.069], ["N", 0.8333, 0.6667, 0.069], ["N", 0.8333, 0.1667, 0.069], ["Ga", 0.0, 0.5, 0.1107], ["Ga", 0.1667, 0.8333, 0.1107], ["Ga", 0.0, 0.0, 0.1107], ["Ga", 0.1667, 0.3333, 0.1107], ["Ga", 0.3333, 0.6667, 0.1107], ["Ga", 0.3333, 0.1667, 0.1107], ["Ga", 0.5, 0.5, 0.1107], ["Ga", 0.6667, 0.8333, 0.1107], ["Ga", 0.5, 0.0, 0.1107], ["Ga", 0.6667, 0.3333, 0.1107], ["Ga", 0.8333, 0.6667, 0.1107], ["Ga", 0.8333, 0.1667, 0.1107], ["N", 0.1667, 0.6667, 0.1244], ["N", 0.3333, 1.0, 0.1244], ["N", 0.1667, 0.1667, 0.1244], ["N", 0.3333, 0.5, 0.1244], ["N", 0.5, 0.8333, 0.1244], ["N", 0.5, 0.3333, 0.1244], ["N", 0.6667, 0.6667, 0.1244], ["N", 0.8333, 1.0, 0.1244], ["N", 0.6667, 0.1667, 0.1244], ["N", 0.8333, 0.5, 0.1244], ["N", 0.0, 0.8333, 0.1244], ["N", 1.0, 0.3333, 0.1244], ["Ga", 0.1667, 0.6667, 0.1661], ["Ga", 0.3333, 1.0, 0.1661], ["Ga", 0.1667, 0.1667, 0.1661], ["Ga", 0.3333, 0.5, 0.1661], ["Ga", 0.5, 0.8333, 0.1661], ["Ga", 0.5, 0.3333, 0.1661], ["Ga", 0.6667, 0.6667, 0.1661], ["Ga", 0.8333, 1.0, 0.1661], ["Ga", 0.6667, 0.1667, 0.1661], ["Ga", 0.8333, 0.5, 0.1661], ["Ga", 0.0, 0.8333, 0.1661], ["Ga", 1.0, 0.3333, 0.1661], ["N", 0.0, 0.5, 0.1798], ["N", 0.1667, 0.8333, 0.1798], ["N", 0.0, 0.0, 0.1798], ["N", 0.1667, 0.3333, 0.1798], ["N", 0.3333, 0.6667, 0.1798], ["N", 0.3333, 0.1667, 0.1798], ["N", 0.5, 0.5, 0.1798], ["N", 0.6667, 0.8333, 0.1798], ["N", 0.5, 0.0, 0.1798], ["N", 0.6667, 0.3333, 0.1798], ["N", 0.8333, 0.6667, 0.1798], ["N", 0.8333, 0.1667, 0.1798], ["Ga", 0.0, 0.5, 0.2215], ["Ga", 0.1667, 0.8333, 0.2215], ["Ga", 0.0, 0.0, 0.2215], ["Ga", 0.1667, 0.3333, 0.2215], ["Ga", 0.3333, 0.6667, 0.2215], ["Ga", 0.3333, 0.1667, 0.2215], ["Ga", 0.5, 0.5, 0.2215], ["Ga", 0.6667, 0.8333, 0.2215], ["Ga", 0.5, 0.0, 0.2215], ["Ga", 0.6667, 0.3333, 0.2215], ["Ga", 0.8333, 0.6667, 0.2215], ["Ga", 0.8333, 0.1667, 0.2215], ["N", 0.1667, 0.6667, 0.2351], ["N", 0.3333, 1.0, 0.2351], ["N", 0.1667, 0.1667, 0.2351], ["N", 0.3333, 0.5, 0.2351], ["N", 0.5, 0.8333, 0.2351], ["N", 0.5, 0.3333, 0.2351], ["N", 0.6667, 0.6667, 0.2351], ["N", 0.8333, 1.0, 0.2351], ["N", 0.6667, 0.1667, 0.2351], ["N", 0.8333, 0.5, 0.2351], ["N", 0.0, 0.8333, 0.2351], ["N", 1.0, 0.3333, 0.2351], ["H", 0.3333, 1.0, 0.2569], ["H", 0.1667, 0.1667, 0.2569], ["H", 0.3333, 0.5, 0.2569], ["H", 0.5, 0.8333, 0.2569], ["H", 0.6667, 0.6667, 0.2569], ["H", 0.6667, 0.1667, 0.2569], ["H", 0.8333, 0.5, 0.2569], ["H", 0.0, 0.8333, 0.2569], ["H", 1.0, 0.3333, 0.2569], ["O", 0.7786, 0.6695, 0.7905], ["O", 0.45, 0.2707, 0.8514], ["B", 0.1723, 0.2802, 0.7737], ["B", 0.2061, 0.0106, 0.7018], ["O", 0.3886, 0.6325, 0.9194], ["B", 0.3128, 0.182, 0.8584], ["B", 0.7458, 0.148, 0.7657], ["O", 0.6304, 0.9979, 0.8381], ["O", 0.2651, 0.6764, 0.733], ["B", 0.6443, 0.5986, 0.6985], ["B", 0.373, 0.6563, 0.6585], ["B", 0.1759, 0.9458, 0.8353], ["O", 0.6655, 0.9167, 0.9258], ["B", 0.6321, 0.7454, 0.6617], ["O", 0.5433, 0.8781, 0.8824], ["B", 0.9477, 0.2087, 0.7972], ["B", 0.306, 0.6778, 0.907], ["O", 0.3859, 0.2826, 0.677], ["O", 0.7364, 0.346, 0.9584], ["O", 0.5706, 0.9203, 0.7764], ["O", 0.3353, 0.9332, 0.7583], ["O", 0.1824, 0.1671, 0.7776], ["O", 0.6762, 0.1326, 0.9327], ["O", 0.2796, 0.4094, 0.7649], ["O", 0.3512, 0.1948, 0.6338], ["O", 0.9845, 0.5173, 0.9613], ["B", 0.6738, 0.2513, 0.9342], ["Ti", 0.4307, 0.137, 0.6668], ["O", 0.9982, 0.9369, 0.8874], ["O", 0.4459, 0.5075, 0.8021], ["B", 0.9853, 0.8484, 0.9079], ["B", 0.4089, 0.6289, 0.948], ["O", 0.0326, 0.5935, 0.7478], ["O", 0.6436, 0.4796, 0.6909], ["O", 0.5922, 0.2424, 0.6884], ["O", 0.0269, 0.0369, 0.6354], ["O", 0.233, 0.2356, 0.8688], ["B", 0.9292, 0.0139, 0.8869], ["B", 0.0128, 0.3485, 0.8358], ["O", 0.8135, 0.6423, 0.964], ["O", 0.4648, 0.6409, 0.7609], ["O", 0.1189, 0.2888, 0.6378], ["O", 0.0414, 0.9092, 0.831], ["O", 0.3517, 0.7213, 0.636], ["O", 0.5886, 0.6021, 0.7245], ["O", 0.7407, 0.4654, 0.8738], ["B", 0.5352, 0.6123, 0.8204], ["O", 0.4507, 0.9409, 0.9617], ["O", 0.2362, 0.8914, 0.8176], ["O", 0.3107, 0.7426, 0.7989], ["O", 0.862, 0.8769, 0.9709], ["O", 0.8007, 0.4885, 0.7668], ["B", 0.34, 0.8167, 0.9542], ["O", 0.5751, 0.7471, 0.8184], ["O", 0.5503, 0.3318, 0.7323], ["O", 0.2194, 0.6216, 0.886], ["O", 0.7188, 0.0183, 0.9716], ["B", 0.1328, 0.5513, 0.8636], ["B", 0.7447, 0.4245, 0.9001], ["O", 0.4833, 0.5818, 0.9616], ["O", 0.0688, 0.5277, 0.7015], ["O", 0.8065, 0.1506, 0.7923], ["O", 0.0972, 0.4157, 0.8591], ["O", 0.0423, 0.271, 0.7764], ["O", 0.0393, 0.1522, 0.6786], ["O", 0.0766, 0.9638, 0.6907], ["B", 0.2294, 0.2337, 0.9471], ["O", 0.2446, 0.0789, 0.7269], ["O", 0.0946, 0.8207, 0.9128], ["O", 0.862, 0.4949, 0.9181], ["O", 0.055, 0.4947, 0.6346], ["Ti", 0.2453, 0.0454, 0.7646], ["B", 0.1286, 0.6025, 0.7273], ["B", 0.3129, 0.8264, 0.8204], ["Ti", 0.9344, 0.8428, 0.7975], ["O", 0.8708, 0.7919, 0.9247], ["O", 0.7891, 0.9531, 0.8826], ["B", 0.3958, 0.3229, 0.6494], ["Ti", 0.6103, 0.4259, 0.8439], ["Ti", 0.725, 0.9788, 0.7155], ["O", 0.8249, 0.6225, 0.6356], ["O", 0.5736, 0.8126, 0.7266], ["O", 0.8161, 0.1619, 0.6351], ["O", 0.2243, 0.2265, 0.9182], ["B", 0.6666, 0.9181, 0.8956], ["O", 0.8912, 0.3265, 0.6814], ["O", 0.79, 0.1137, 0.7417], ["O", 0.1966, 0.8137, 0.96], ["O", 0.9264, 0.6089, 0.812], ["O", 0.2667, 0.5345, 0.6699], ["O", 0.1792, 0.3096, 0.961], ["O", 0.7347, 0.373, 0.6387], ["B", 0.9854, 0.5475, 0.8262], ["O", 0.8915, 0.539, 0.6743], ["O", 0.0679, 0.8935, 0.7711], ["B", 0.8011, 0.556, 0.7937], ["Ti", 0.3793, 0.8055, 0.7624], ["O", 0.8345, 0.4346, 0.7207], ["B", 0.9966, 0.0249, 0.6931], ["O", 0.878, 0.966, 0.7082], ["B", 0.396, 0.5165, 0.7758], ["O", 0.2593, 0.0425, 0.8557], ["O", 0.2995, 0.9905, 0.6853], ["B", 0.0608, 0.154, 0.6498], ["O", 0.083, 0.6197, 0.8477], ["B", 0.8486, 0.7691, 0.953], ["B", 0.867, 0.4675, 0.9462], ["O", 0.2888, 0.1643, 0.9605], ["B", 0.1567, 0.2062, 0.8929], ["O", 0.4506, 0.4491, 0.637], ["B", 0.6819, 0.0198, 0.9434], ["O", 0.8434, 0.9404, 0.796], ["O", 0.6721, 0.4274, 0.8076], ["O", 0.6587, 0.1981, 0.7649], ["O", 0.4991, 0.7035, 0.6709], ["O", 0.4208, 0.186, 0.7822], ["B", 0.521, 0.9065, 0.8538], ["O", 0.9925, 0.2257, 0.8257], ["O", 0.012, 0.1524, 0.8922], ["Ti", 0.0855, 0.4205, 0.6643], ["O", 0.3849, 0.8402, 0.8457], ["Ti", 0.6748, 0.9279, 0.8055], ["Ti", 0.727, 0.1935, 0.6628], ["B", 0.8918, 0.5077, 0.7449], ["B", 0.9145, 0.4605, 0.6955], ["B", 0.5439, 0.6846, 0.7363], ["O", 0.5249, 0.0848, 0.6394], ["O", 0.6365, 0.3012, 0.9117], ["O", 0.6902, 0.8186, 0.6375], ["B", 0.1764, 0.8049, 0.9304], ["O", 0.9502, 0.4115, 0.8214], ["O", 0.2951, 0.7878, 0.9229], ["O", 0.3389, 0.6883, 0.9643], ["O", 0.676, 0.0401, 0.6846], ["Ti", 0.5849, 0.3067, 0.7694], ["B", 0.8155, 0.5127, 0.6504], ["O", 0.5772, 0.5676, 0.8442], ["O", 0.7058, 0.7097, 0.6799], ["B", 0.5976, 0.3551, 0.7054]]}, "definitions": "The barrier for holes is the channel's valence edge less the insulator's, and that for electrons is the insulator's conduction edge less the channel's. By our own rule, the glass's valence edge passes over one filled level for every 20 anions, which in oxides usually puts it 0.2 to 0.7 eV under the highest, and with nitrogen can put it further. Its conduction edge passes over up to as many empty levels that are spread over fewer than ten atoms.", "run_times": ["r²SCAN and HSE06 on the channel's crystal (4 atoms): 11 s on 16 vCPUs (Intel Xeon).", "melt, quench and vibrations of the glass with PET-MAD, 6 runs (130 atoms): 1,421 to 1,975 s each on 4 vCPUs (Intel Xeon).", "r²SCAN relaxation of the glass in the DFT code, 6 runs (130 atoms): 247 to 1,695 s each on 16 vCPUs (AMD EPYC, Intel Xeon).", "levels of the glass in the DFT code, once with HSE06 and twice with dielectric-dependent PBE0, 6 runs (130 atoms): 277 to 676 s each on 16 vCPUs (AMD EPYC).", "melt and quench of the insulator on the channel with PET-MAD, 10 runs (307 atoms): 823 to 2,162 s each on 16 vCPUs (AMD EPYC, Intel Xeon).", "r²SCAN relaxation of the stack in the DFT code, 10 runs (397 atoms): 432 to 955 s each on 16 vCPUs (AMD EPYC, Intel Xeon)."]}